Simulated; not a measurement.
{"formula": "RbHgInI4", "space_group": "C2/m", "property": "electric field gradients and quadrupole couplings", "method": {"name": "r²SCAN+rVV10", "program": "dft", "known_error": "These runs use's own PAW data, which differ from the ground state's."}, "notes": ["The gradients are for atoms at rest. Vzz is the tensor's principal value of largest size. A coupling is the size of eQVzz/h, for the isotope's tabulated quadrupole moment Q (Stone, IAEA, INDC(NDS)-0833, 2021). A site's number counts its element's sites in the structure's order.", "Spin–orbit coupling is left out, which can move the gradients at and beside Hg, In and I. In our tests it moved some heavy elements' by next to nothing, and Bi's in Bi₂Se₃ by over half.", "We haven't compared a gradient at Hg with measurement, so the known error doesn't cover it.", "The remaining notes are on the crystal's structure and ground state.", "The gap of a halide in r²SCAN+rVV10 is typically 25 to 35% too narrow, by our tests."], "caution": "The crystal's structure or ground state is in some doubt; see the notes after the results.", "structure": {"cell": {"a": 18.167, "b": 8.214, "c": 8.943, "beta": 107.99}, "sites": [["Rb", "4i", 0.2028, 0, 0.2319], ["Hg", "4i", 0.4899, 0, 0.1773], ["In", "4i", 0.1533, 0, 0.6902], ["I", "4i", 0.0501, 0, 0.8547], ["I", "4i", 0.3, 0, 0.9042], ["I", "8j", 0.1288, 0.267, 0.4996]], "relaxed_in": "r²SCAN+rVV10", "starting_structure": "a calculated one from the Alexandria database"}, "values": {"sites": {"Rb": {"Vzz_1e21_V_per_m2": -1.69, "asymmetry": 0.49, "isotope": "87Rb", "quadrupole_coupling_size_MHz": 5.46, "highest_NQR_line_MHz": 2.84}, "Hg": {"Vzz_1e21_V_per_m2": -4.07, "asymmetry": 0.08, "Vzz_axis": "at 14° to its shortest bond (to Hg)", "isotope": "201Hg", "quadrupole_coupling_size_MHz": 38.1, "highest_NQR_line_MHz": 19.1}, "In": {"Vzz_1e21_V_per_m2": -1.56, "asymmetry": 0.58, "isotope": "115In", "quadrupole_coupling_size_MHz": 29.0, "highest_NQR_line_MHz": 4.71}, "I1": {"Vzz_1e21_V_per_m2": 56.0, "asymmetry": 0.08, "isotope": "127I", "quadrupole_coupling_size_MHz": 932, "highest_NQR_line_MHz": 279}, "I2": {"Vzz_1e21_V_per_m2": 52.8, "asymmetry": 0.05, "isotope": "127I", "quadrupole_coupling_size_MHz": 879, "highest_NQR_line_MHz": 263}, "I3": {"Vzz_1e21_V_per_m2": 55.2, "asymmetry": 0.08, "isotope": "127I", "quadrupole_coupling_size_MHz": 918, "highest_NQR_line_MHz": 275}}}, "ground_state": {"method": "r²SCAN+rVV10", "program": "dft", "energy_above_hull_meV_per_atom": 64, "magnetic_order": "none"}, "notes_on_the_results": {"notes": ["The remaining notes are on the crystal's structure and ground state.", "The crystal's strongest bonds, judged by their lengths, formed layers before its relaxation, and now form a three-dimensional network."]}, "run_times": {"this_property": ["r²SCAN+rVV10 single point with electric field gradients (14 atoms, 60 k-points): 20 s on 4 vCPUs (Intel Xeon)."]}}